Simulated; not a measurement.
{"material": "Fm-3m LaH₂(111) on P6₃/mmc Ta₃AlC₂(0001)", "family": "joints between two conductors", "design": {"substrate": "Ta3AlC2", "film": "LaH2", "fit": 1}, "method": "One abrupt interface between two stoichiometric slabs in vacuum, at 0 K, with the film strained to the substrate. Indices are on the axes of each space group's standard setting. Each crystal was relaxed beforehand in r²SCAN+rVV10 in VASP. The learned potential PET-MAD ranked its faces and endings, and with D3 chose the arrangement, and but for magnetic metals and some other magnets set the film's thinning and inner displacements and each slab's far face, which DFT holds as they are. r²SCAN+rVV10 in our DFT code (PAW, 480 eV, dipole correction) relaxed up to 6 Å on each side of the interface, and the same atoms of each slab alone, for up to three pairs of endings. The values are those of the pair with the highest work of separation less the cost of its two cuts, which is the potential's less what the bare slabs gain in DFT.", "check_against_measurements": {"summary": "The works were compared with published values for 30 pairs. The 6 pairs of solid elements, whose values rest on estimated surface energies, were 0.27 J/m² off (root mean square), but the 24 of a metal on a carbide, nitride or boride, mostly measured as liquid drops and then raised by 28% (the median by which the solid metals' calculated surface energies exceed their liquids' measured surface tensions), were 1.3 J/m² too high on average, and their differences hardly beat predicting none (1.15 against 1.26 J/m²). The work functions of 41 faces, nearly all of elements, were 0.31 eV off, and 0.11 eV too low on average. Works between other compounds, and the distance, are unchecked. About a fifth of the library was added after this comparison: most of its magnets, ordered alloys and semimetals, every crystal of over 24 atoms, and those with Pr, Nd or a noble gas.", "properties": {"work of separation": {"bar": "missed, with an error in a change of 1.18 J/m², against a bar of 0.45 and 1.44 for predicting no change", "least_change_taken_as_resolved": "1.45 J/m²"}, "contact potential": {"bar": "missed, with an error in a change of 0.41 eV, against a bar of 0.30 and 0.82 for predicting no change", "least_change_taken_as_resolved": "0.45 eV"}}}, "warnings": ["Nothing tests how far the two crystals would react in time, or whether this interface could be grown. Other faces, endings or oxygen contents can give very different values."], "caution": "Some of these results are doubtful; see the notes after them.", "substrate": {"formula": "Ta3AlC2", "space_group": "P6_3/mmc", "lattice_lengths_A": [3.081, 3.081, 19.154], "face": "(0001)", "cells_in_the_ending": 1, "outer_planes_before_relaxing": "Ta, C at 1.3 Å, Ta at 2.6 Å", "on_the_relaxed_bare_face": "each element's outermost atom lies at a depth of 0.0 Å for Ta, 1.2 Å for C and 7.3 Å for Al", "bare_work_function_eV": 5.08}, "film": {"formula": "LaH2", "space_group": "Fm-3m", "lattice_lengths_A": [5.651, 5.651, 5.651], "face": "(111)", "cells_in_the_ending": 1, "outer_planes_before_relaxing": "H, La at 0.8 Å, H at 1.6 Å", "on_the_relaxed_bare_face": "each element's outermost atom lies at a depth of 0.0 Å for H and 0.9 Å for La", "note": "The lattice lengths are the unstrained crystal's, and the bare levels the strained film's.", "bare_work_function_eV": 2.51}, "fit": "4 cells of LaH₂(111) on 7 of Ta₃AlC₂(0001), with [01-1] along [5-4-10], in 57.6 Å² and 132 atoms; the film is strained by +2.0% and +2.0% in the plane and −0.4% along its normal", "values": {"work_of_separation_J_per_m2": 2.58, "shortest_distance_across_A": 1.86, "contact_potential_eV": -2.58}, "standard_errors": {}, "definitions": {"work_of_separation_J_per_m2": "The energy to part the interface into two relaxed slabs, with the film still strained.", "shortest_distance_across_A": "The shortest distance between an atom of the substrate and one of the film.", "contact_potential_eV": "The film's work function less the substrate's, on the bare faces that join."}, "search": ["the learned potential PET-MAD, with D3's dispersion, relaxed 32 placings of 2 pairs of endings, and has a work of separation of 2.52 J/m² for this one", "Ta₃AlC₂ ends, before relaxing and in one cell of its face, in Ta, C at 1.3 Å, Ta at 2.6 Å", "LaH₂ ends, before relaxing and in one cell of its face, in H, La at 0.8 Å, H at 1.6 Å"], "other_endings": ["in the same DFT with Ta₃AlC₂ ending in Al, Ta at 2.2 Å, which ranks 0.81 J/m² behind: contact potential −1.69 eV and work of separation 1.82 J/m², with a bare work function of 4.20 eV for Ta₃AlC₂ and La–Al nearest across (its joined cell's furthest atom, of H, moved 2.26 Å; less sure, for a rearranged joined cell)"], "bonding": "shortest distance across 1.86 Å (H–Ta, the film's atom first); contacts within 1.17 times their covalent radii and 0.7 Å of both atoms' shortest: H–Ta 6.9 per nm² at 1.86–1.95 Å, La–Ta 6.9 per nm² at 2.94–3.99 Å", "structure": {"cell_A": [[-1.541, 8.005, 0.0], [-6.163, -5.337, 0.0], [0.0, 0.0, 44.8]], "symbols": "Al Ta C Ta C Ta Al Ta C Ta C Ta Al Ta C Ta C Ta Al Ta C Ta C Ta Al Ta C Ta C Ta Al Ta C Ta C Ta Al Ta C Ta C Ta Al Ta C Ta C Ta Al Ta C Ta C Ta Al Ta C Ta C Ta Al Ta C Ta C Ta Al Ta C Ta C Ta Al Ta C Ta C Ta Al Ta C Ta C Ta H La H H La H H La H H La H H La H H La H H La H H La H H La H H La H H La H H La H H La H H La H H La H H La H", "substrate_atoms": 84, "positions_from_the_learned_potential_A": [[-4.62, -2.67, 7.26], [-4.63, -0.89, 9.45], [-3.08, -1.78, 10.7], [-4.62, -2.67, 12.01], [-4.62, -0.89, 13.31], [-3.08, -1.78, 14.58], [-4.62, -2.67, 16.8], [-3.08, -1.78, 19.01], [-4.61, -0.9, 20.27], [-4.6, -2.7, 21.6], [-3.1, -1.8, 22.9], [-4.63, -0.84, 24.06], [-6.16, -0.01, 7.26], [-6.17, 1.78, 9.45], [-4.62, 0.89, 10.7], [-6.16, -0.0, 12.01], [-6.16, 1.78, 13.31], [-4.62, 0.89, 14.58], [-6.16, -0.0, 16.8], [-4.62, 0.89, 19.01], [-6.17, 1.78, 20.25], [-6.13, 0.02, 21.55], [-4.62, 0.93, 22.89], [-6.23, 1.75, 24.2], [-3.08, -0.01, 7.26], [-3.08, 1.78, 9.45], [-1.54, 0.89, 10.7], [-3.08, -0.0, 12.01], [-3.08, 1.78, 13.31], [-1.54, 0.89, 14.58], [-3.08, -0.0, 16.8], [-1.54, 0.89, 19.01], [-3.09, 1.78, 20.27], [-3.07, -0.01, 21.57], [-1.51, 0.88, 22.91], [-3.05, 1.76, 24.09], [-4.62, 2.66, 7.26], [-4.63, 4.45, 9.45], [-3.08, 3.56, 10.7], [-4.62, 2.67, 12.01], [-4.62, 4.45, 13.31], [-3.08, 3.56, 14.58], [-4.62, 2.67, 16.8], [-3.08, 3.56, 19.01], [-4.62, 4.44, 20.25], [-4.65, 2.68, 21.6], [-3.1, 3.54, 22.84], [-4.57, 4.39, 24.18], [-1.54, 8.0, 7.26], [-6.17, -3.56, 9.45], [-6.16, 3.56, 10.7], [0.0, 0.0, 12.01], [-6.16, -3.56, 13.31], [-6.16, 3.56, 14.58], [0.0, 0.0, 16.8], [-6.16, 3.56, 19.01], [-6.15, -3.56, 20.26], [-6.15, -5.32, 21.62], [-6.17, 3.55, 22.96], [-6.14, -3.47, 24.2], [-1.54, 2.66, 7.26], [-1.54, 4.45, 9.45], [-6.16, -1.78, 10.7], [-1.54, 2.67, 12.01], [-1.54, 4.45, 13.31], [-6.16, -1.78, 14.58], [-1.54, 2.67, 16.8], [-6.16, -1.78, 19.01], [-1.54, 4.45, 20.27], [-1.54, 2.63, 21.55], [-6.13, -1.78, 22.83], [-1.53, 4.43, 23.91], [-3.08, 5.33, 7.26], [-1.54, -0.89, 9.45], [-1.54, 6.23, 10.7], [-3.08, 5.34, 12.01], [-1.54, -0.89, 13.31], [-1.54, 6.23, 14.58], [-3.08, 5.34, 16.8], [-1.54, 6.23, 19.01], [-1.53, -0.88, 20.26], [-3.11, 5.35, 21.56], [-1.55, 6.24, 22.86], [-1.59, -0.93, 24.16], [-2.33, 2.38, 37.54], [-0.78, 0.6, 36.68], [-6.18, -2.52, 36.01], [-0.79, 0.6, 34.34], [-6.18, -2.51, 33.52], [-2.33, 2.38, 32.73], [-6.18, -2.51, 31.08], [-2.32, 2.39, 30.28], [-0.78, 0.6, 29.58], [-2.25, 2.46, 27.83], [-0.78, 0.53, 27.06], [-6.08, -2.89, 26.04], [-6.18, 3.72, 37.54], [-4.63, 1.94, 36.68], [-3.87, 4.16, 36.01], [-4.64, 1.94, 34.34], [-3.87, 4.16, 33.52], [-6.18, 3.72, 32.73], [-3.87, 4.16, 31.08], [-6.17, 3.71, 30.3], [-4.63, 1.94, 29.56], [-6.18, 3.72, 27.9], [-4.57, 1.99, 27.02], [-4.12, 4.25, 26.08], [-3.1, 6.38, 37.54], [-1.55, 4.61, 36.68], [-6.95, 1.49, 36.01], [-1.56, 4.61, 34.34], [-6.95, 1.49, 33.52], [-3.1, 6.39, 32.73], [-6.95, 1.49, 31.08], [-3.1, 6.37, 30.3], [-1.56, 4.62, 29.47], [-3.15, 6.34, 27.97], [-1.67, 4.76, 26.83], [-6.72, 1.61, 26.09], [-5.41, -0.29, 37.54], [-3.86, -2.07, 36.68], [-3.1, 0.15, 36.01], [-3.87, -2.06, 34.34], [-3.1, 0.16, 33.52], [-5.41, -0.29, 32.73], [-3.1, 0.16, 31.08], [-5.41, -0.28, 30.27], [-3.88, -2.06, 29.54], [-5.49, -0.25, 27.83], [-3.94, -2.05, 26.97], [-3.13, 6.63, 25.98]], "relaxed_positions_A": [[-4.62, -2.67, 7.26], [-4.63, -0.89, 9.45], [-3.08, -1.78, 10.7], [-4.62, -2.67, 12.01], [-4.62, -0.89, 13.31], [-3.08, -1.78, 14.58], [-4.62, -2.67, 16.8], [-3.08, -1.78, 19.01], [-4.62, -0.9, 20.28], [-4.62, -2.67, 21.61], [-3.08, -1.8, 22.9], [-4.63, -0.85, 24.09], [-6.16, -0.01, 7.26], [-6.17, 1.78, 9.45], [-4.62, 0.89, 10.7], [-6.16, 0.0, 12.01], [-6.16, 1.78, 13.31], [-4.62, 0.89, 14.58], [-6.16, 0.0, 16.8], [-4.62, 0.89, 19.01], [-6.17, 1.79, 20.27], [-6.16, 0.01, 21.57], [-4.64, 0.91, 22.9], [-6.22, 1.76, 24.2], [-3.08, -0.01, 7.26], [-3.08, 1.78, 9.45], [-1.54, 0.89, 10.7], [-3.08, 0.0, 12.01], [-3.08, 1.78, 13.31], [-1.54, 0.89, 14.58], [-3.08, 0.0, 16.8], [-1.54, 0.89, 19.01], [-3.09, 1.78, 20.28], [-3.08, 0.0, 21.59], [-1.53, 0.89, 22.92], [-3.06, 1.75, 24.12], [-4.62, 2.66, 7.26], [-4.63, 4.45, 9.45], [-3.08, 3.56, 10.7], [-4.62, 2.67, 12.01], [-4.62, 4.45, 13.31], [-3.08, 3.56, 14.58], [-4.62, 2.67, 16.8], [-3.08, 3.56, 19.01], [-4.63, 4.45, 20.27], [-4.64, 2.66, 21.61], [-3.1, 3.54, 22.88], [-4.59, 4.42, 24.19], [-1.54, 8.0, 7.26], [-6.17, -3.56, 9.45], [-6.16, 3.56, 10.7], [0.0, 0.0, 12.01], [-6.16, -3.56, 13.31], [-6.16, 3.56, 14.58], [0.0, 0.0, 16.8], [-6.16, 3.56, 19.01], [-6.16, -3.56, 20.27], [-6.17, -5.33, 21.63], [-6.17, 3.56, 22.95], [-6.15, -3.49, 24.19], [-1.54, 2.66, 7.26], [-1.54, 4.45, 9.45], [-6.16, -1.78, 10.7], [-1.54, 2.67, 12.01], [-1.54, 4.45, 13.31], [-6.16, -1.78, 14.58], [-1.54, 2.67, 16.8], [-6.16, -1.78, 19.01], [-1.54, 4.45, 20.27], [-1.54, 2.66, 21.57], [-6.14, -1.78, 22.87], [-1.54, 4.43, 24.02], [-3.08, 5.33, 7.26], [-1.54, -0.89, 9.45], [-1.54, 6.23, 10.7], [-3.08, 5.34, 12.01], [-1.54, -0.89, 13.31], [-1.54, 6.23, 14.58], [-3.08, 5.34, 16.8], [-1.54, 6.23, 19.01], [-1.54, -0.88, 20.27], [-3.09, 5.34, 21.58], [-1.55, 6.23, 22.89], [-1.58, -0.92, 24.16], [-2.34, 2.48, 37.57], [-0.79, 0.7, 36.71], [-6.19, -2.41, 36.04], [-0.8, 0.7, 34.36], [-6.19, -2.41, 33.55], [-2.34, 2.48, 32.75], [-6.19, -2.41, 31.1], [-2.32, 2.48, 30.28], [-0.78, 0.71, 29.61], [-2.21, 2.51, 27.81], [-0.74, 0.57, 27.14], [-6.03, -2.98, 26.05], [-6.19, 3.82, 37.57], [-4.65, 2.04, 36.71], [-3.88, 4.26, 36.04], [-4.65, 2.04, 34.36], [-3.88, 4.26, 33.55], [-6.19, 3.82, 32.75], [-3.88, 4.26, 31.1], [-6.18, 3.81, 30.32], [-4.64, 2.06, 29.56], [-6.17, 3.83, 27.9], [-4.57, 2.13, 27.08], [-4.21, 4.34, 26.1], [-3.11, 6.49, 37.57], [-1.56, 4.71, 36.71], [-6.96, 1.59, 36.04], [-1.57, 4.71, 34.36], [-6.96, 1.59, 33.55], [-3.11, 6.49, 32.75], [-6.96, 1.59, 31.1], [-3.13, 6.46, 30.31], [-1.57, 4.71, 29.46], [-3.19, 6.4, 27.99], [-1.65, 4.84, 26.92], [-6.64, 1.65, 26.11], [-5.42, -0.19, 37.57], [-3.88, -1.96, 36.71], [-3.11, 0.25, 36.04], [-3.88, -1.96, 34.36], [-3.11, 0.26, 33.55], [-5.42, -0.18, 32.75], [-3.11, 0.26, 31.1], [-5.43, -0.17, 30.26], [-3.91, -1.96, 29.55], [-5.48, -0.12, 27.8], [-3.95, -1.95, 27.02], [-3.16, 6.78, 26.0]], "largest_force_eV_per_A": 0.04}, "notes_on_the_results": {"warnings": ["The joined cell has rearranged, moving an atom of H in LaH₂ by 2.1 Å, and another search could end elsewhere."]}, "run_times": ["structure search with the learned potential PET-MAD and D3 (132 atoms): 223 s on 16 vCPUs (AMD EPYC).", "r²SCAN+rVV10 relaxation of a slab in our DFT code, 5 runs (48 to 132 atoms): 50 to 525 s each on 16 vCPUs (AMD EPYC, Intel Xeon).", "r²SCAN+rVV10 single point of a slab in our DFT code, 5 runs (48 to 132 atoms): 84 to 1,036 s each on 16 vCPUs (Intel Xeon)."]}